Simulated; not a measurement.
{"formula": "TaRh3Al2", "space_group": "P4/mmm", "property": "relaxed structure and formation energy", "method": {"name": "r²SCAN", "program": "dft", "known_error": "On alloys and other crystals with few anions or none in our tests, it missed measured formation enthalpies by 0.05 eV per atom and volumes by 1.5% on average. Its competing phases and elements may have used one too. Put on one zero, their energies agreed within 0.13 meV per atom in nine of ten, but about one magnetic run in fifty ended in another state."}, "notes": ["A learned potential took the relaxation's first steps, and DFT finished it. No distortion of lower symmetry was looked for, except any that an order of spins or orbitals brings, so the crystal may be unstable against one.", "The values with spin–orbit coupling rest on a further run, with no atom moved. All the others leave it out.", "The hull is built from a list of measured and predicted phases of these elements, in the same method. Most of those were relaxed by a learned potential and then loosely by DFT, which in a few left the potential's cell as it was.", "In our tests the cohesive energies of 22 transition metals missed by 0.4 eV per atom on average, and a compound carries its elements' errors in proportion.", "The states at the Fermi level are averaged over about 0.1 eV.", "A label such as Rh1 counts that element's sites, in the structure's order.", "The formation energy is relative to bcc Ta, fcc Rh and fcc Al.", "Our list of phases has no other structure of this formula, so none was compared."], "structure": {"cell": {"a": 2.902, "c": 9.961}, "sites": [["Ta", "1a", 0, 0, 0], ["Rh", "1d", 0.5, 0.5, 0.5], ["Rh", "2h", 0.5, 0.5, 0.1914], ["Al", "2g", 0, 0, 0.3439]], "relaxed_in": "r²SCAN", "before_relaxation": {"source": "a calculated one from the Open Quantum Materials Database", "space_group": "P4/mmm", "cell": {"a": 2.926, "c": 10.06}, "sites": [["Ta", "1a", 0, 0, 0], ["Rh", "1d", 0.5, 0.5, 0.5], ["Rh", "2h", 0.5, 0.5, 0.1905], ["Al", "2g", 0, 0, 0.3436]]}}, "values": {"formation_energy_eV_per_atom": -0.972, "energy_above_hull_meV_per_atom": 0, "cohesive_energy_eV_per_atom": 6.22, "band_gap_eV": 0.0, "states_at_fermi_level_per_eV_per_atom": 0.29, "unenhanced_sommerfeld_coefficient_mJ_per_K2_per_mol_of_atoms": 0.69, "density_g_per_cm3": 10.76, "volume_Å3_per_atom": 13.99, "magnetic_order": "none", "formation_energy_with_spin_orbit_eV_per_atom": -0.969, "band_gap_with_spin_orbit_eV": 0.0, "states_at_fermi_level_with_spin_orbit_per_eV_per_atom": 0.3, "dimensions_of_bonding": 3, "is_polar": false, "nearest_neighbours_Å": {"Rh–Al": 2.55, "Ta–Rh": 2.8}, "neighbours": {"Ta": "8 Rh at 2.80 Å and 4 Ta at 2.90 Å [cuboctahedron]", "Rh1": "8 Al at 2.57 Å and 6 Rh (4 at 2.90 and 2 at 3.07 Å)", "Rh2": "4 Al at 2.55 Å, 4 Ta at 2.80 Å and 5 Rh (4 at 2.90 and 1 at 3.07 Å)", "Al": "8 Rh (4 at 2.55 and 4 at 2.57 Å) and 4 Al at 2.90 Å"}, "shortest_distances_of_other_pairs_Å": {"Ta–Al": 3.43}, "lowest_mixture_of_other_formulas": [{"formula": "Rh2TaAl", "space_group": "P4/mmm", "share_of_atoms": 0.667, "formation_energy_eV_per_atom": -0.863, "structure_is_from": "Alexandria"}, {"formula": "RhAl", "space_group": "Pm-3m", "share_of_atoms": 0.333, "formation_energy_eV_per_atom": -1.167, "structure_is_from": "the Materials Project"}], "energy_above_that_mixture_meV_per_atom": -8}, "notes_on_the_results": {"notes": ["The relaxed crystal is itself among the listed phases, one from OQMD.", "No lower state came from starting with parallel or opposed spins. The first, coarse run had moments, which died in the relaxation."]}, "run_times": {"relaxation_and_ground_state": ["The learned potential PET-MAD, first guess at the structure, which DFT may not use (6 atoms): 12 s on 4 vCPUs (Intel Xeon).", "r²SCAN single point, 11 runs: from 7 s (6 atoms, 400 k-points, light settings) to 20 s (12 atoms, 200 k-points, spin-polarised, light settings) on 4 vCPUs (AMD EPYC), summing to 2.2 min.", "r²SCAN relaxation, 3 runs (6 atoms): from 8 s (1,014 k-points, 4 steps) to 10 s (486 k-points, spin-polarised, 6 steps) on 16 vCPUs (AMD EPYC), summing to 28 s.", "r²SCAN single point with band energies (6 atoms, 512 k-points, bands at 256 k-points): 18 s on 4 vCPUs (AMD EPYC).", "r²SCAN single point with density of states (6 atoms, 200 k-points, 1,600-point k-mesh for the density of states): 12 s on 4 vCPUs (AMD EPYC).", "r²SCAN+SOC single point with density of states (6 atoms, 200 k-points, 1,600-point k-mesh for the density of states): 8 s on 16 vCPUs (AMD EPYC).", "Together these used 21 vCPU-minutes."]}}